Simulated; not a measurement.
{"formula": "CaCu3In2", "space_group": "Cmcm", "property": "electric field gradients and quadrupole couplings", "method": {"name": "r²SCAN", "program": "dft", "known_error": "In our tests on 74 crystals, 83 quadrupole couplings of various elements lay typically 10% from the measured ones, and within 25% four times in five, though small ones can be far off."}, "notes": ["Spin–orbit coupling is left out, which can move the gradients at and beside In. In our tests it moved some heavy elements' by next to nothing, and Bi's in Bi₂Se₃ by over half."], "caution": "Some of these results are doubtful; see the notes after them.", "values": {"sites": null}, "structure": {"cell": {"a": 10.127, "b": 7.721, "c": 5.925}, "sites": [["Ca", "4c", 0, 0.1704, 0.25], ["Cu", "4c", 0, 0.5523, 0.25], ["Cu", "8g", 0.1276, 0.8078, 0.25], ["In", "8e", 0.2853, 0, 0]], "relaxed_in": "r²SCAN", "starting_structure": "a guess, made by putting other elements into a known structure and scaling its cell"}, "ground_state": {"method": "r²SCAN", "program": "dft", "energy_above_hull_meV_per_atom": 159, "magnetic_order": "none"}, "notes_on_the_results": {"notes": ["The gradients are for atoms at rest. Vzz is the tensor's principal value of largest size, in 10²¹ V/m², and η its asymmetry. C_Q is the size of eQVzz/h, for ⁶³Cu, which has spin 3/2 and Q = −220 mb (Stone, IAEA, INDC(NDS)-0833, 2021). A site's number counts its element's sites in the structure's order. None is given as a value, since a gradient at Cu didn't settle.", "The gradient at Cu1 didn't settle, since its Vzz of about +0.28 changes by 0.12 on a coarser mesh of k-points.", "At Cu2, Vzz = −2.94 at 24° to its shortest bond (to Cu) and η = 0.13, so ⁶³Cu has C_Q = 15.6 MHz and its NQR line at 7.83 MHz.", "By Löwdin's projections, Cu2's d orbitals hold 9.77 electrons, and dxy + dx²−y² − (dxz + dyz)/2 − dz² is +0.02, with z along the axis of Vzz. These counts move charge from anions to cations, so they compare only between sites with like neighbours, and to about 0.03 electron. A positive imbalance makes Vzz more positive, but uneven p orbitals, which aren't counted, often outweigh it.", "Vzz at other sites: Ca +1.72, In +9.03 (with η = 0.96, so of unsure sign).", "At another element's site that isn't called unsure, a coarser mesh of k-points may change the gradient by up to a quarter, or by 0.04 × 10²¹ V/m² where it is small.", "The remaining notes are on the crystal's structure and ground state.", "The crystal's relaxation moved far from the starting structure."]}, "run_times": {"this_property": ["r²SCAN single point with electric field gradients, 2 runs (12 atoms): 12 s (900 k-points) and 12 s (420 k-points) on 16 vCPUs (AMD EPYC).", "r²SCAN single point (12 atoms, 420 k-points): 19 s on 16 vCPUs (Intel Xeon).", "Together these used 11 vCPU-minutes."]}}